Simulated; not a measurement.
{"formula": "Ca2SnS3", "space_group": "Immm", "property": "orbital make-up of the electronic states", "method": {"name": "r²SCAN, with Löwdin's projections of the states", "program": "our DFT code", "known_error": "In our tests on 61 crystals, our DFT code and VASP agreed within 0.05 eV on a centre and 1 point on a share nine times in ten, but another choice of orbitals often changes a share by 10 to 60% of itself, and typically moves a centre by 0.1 eV, or by 0.3 for an early metal's d and 0.7 for a metal's p."}, "notes": ["Our DFT code projects the states on free atoms' orbitals, made orthogonal by Löwdin's method, and our own script averages over energy, so counts and shares are approximate.", "A shell's centre is the mean energy of the middle 80% of its filled states, over all its element's atoms, and its marks are the means around their 10% and 90% points. Its count includes its share of the bonds, so a formally empty shell has one too.", "Energies are from the valence-band top, and states are counted down to −17 eV. A shell may have gaps between its marks, so its centre is a mean and needn't be a level. Weight in a distant band can pull a mark far out, and the centre too.", "The shares of the highest filled and the lowest empty state are means over any states that are degenerate with them. Those within 0.3 eV can differ, since a flatter band nearby can outweigh that state.", "The rest of the states lies in shells that aren't named, such as most elements' outer s, or in no orbital, as between the atoms. Most metals' empty p shells aren't projected on, so their neighbours' counts and shares take in part of that weight.", "The empty d shell of Ca is projected on for the shares, and not for the counts.", "The d shell of Ca is wide enough to take in part of the neighbours' states, so its weight in the filled states can be too high.", "These states are calculated without spin–orbit coupling, which would split Sn 5p.", "The remaining notes are on the crystal's structure and ground state.", "The gap in r²SCAN is typically 20 to 30% too narrow, by our tests."], "structure": {"cell": {"a": 4.057, "b": 5.744, "c": 12.265}, "sites": [["Ca", "4i", 0, 0, 0.3345], ["Sn", "2a", 0, 0, 0], ["S", "2d", 0.5, 0, 0.5], ["S", "4j", 0.5, 0, 0.1721]], "relaxed_in": "r²SCAN", "starting_structure": "a calculated one from the Alexandria database"}, "values": {"filled_shells": {"Sn 5s": {"electrons_per_atom": 1.9, "centre_eV": -5.56, "lower_mark_eV": -9.0, "upper_mark_eV": -0.7}, "Sn 5p": {"electrons_per_atom": 1.7, "centre_eV": null, "lower_mark_eV": null, "upper_mark_eV": -2.5}, "S 3p": {"electrons_per_atom": 5.2, "centre_eV": -3.0, "lower_mark_eV": -4.6, "upper_mark_eV": -1.8}}, "shares_within_0.3_eV_of_the_valence_band_top_percent": {"S 3p": 49, "Sn 5s": 35, "Ca 3d": 10, "Sn 5p": 3, "the rest": 4}, "shares_within_0.3_eV_of_the_conduction_band_bottom_percent": {"Sn 5p": 69, "Ca 3d": 10, "S 3p": 6, "Sn 5s": 1, "the rest": 14}, "shares_of_the_highest_filled_state_percent": {"S 3p": 53, "Sn 5s": 35, "Ca 3d": 7, "the rest": 4}, "shares_of_the_lowest_empty_state_percent": {"Sn 5p": 83, "Ca 3d": 1, "S 3p": 1, "the rest": 15}}, "ground_state": {"method": "r²SCAN", "program": "our DFT code", "energy_above_hull_meV_per_atom": 54, "magnetic_order": "none"}, "notes_on_the_results": {"notes": ["Part of Sn 5p lies far down, among the s bands, which pull its lower mark down to −12.8 eV, and can pull its centre too, which comes out at −4.97 eV, so neither is given as a value."]}, "run_times": {"this_property": ["Our DFT code, r²SCAN single point with density of states, 2 runs (6 atoms, 7×7×7 k-mesh, 15×15×15 k-mesh for the density of states): 11 to 13 s each on 16 vCPUs (AMD EPYC).", "Of these, the runs added for the analysis of the shells (methods run: r²SCAN) used 2.9 vCPU-minutes.", "Of these, the runs added for the analysis of the band edges (methods run: r²SCAN) used 3.5 vCPU-minutes.", "A calculation may also rest on runs that weren't added for it."]}}